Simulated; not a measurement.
{"formula": "Na4Pt3TiO8", "space_group": "C2/m", "property": "point defect", "of": {"defect": "S on O's site", "site": ["O", "4i", 0.1839, 0, 0.7488]}, "method": {"name": "r²SCAN supercell at one k-point, searched from several starting structures in PBEsol, corrected for its size, and set against HSE06's band edges", "program": "VASP 6.6.1, with our DFT code for the band edges and the permittivity, and pydefect 0.10.1 for the correction"}, "notes": ["An electron that might trap itself beside it wasn't sought. Only the nearest neighbours are listed, so longer bonds may be left out."], "caution": "Some of these results are doubtful; see the notes after them.", "structure": {"cell": {"a": 11.899, "b": 5.984, "c": 6.011, "beta": 114.91}, "sites": [["Na", "2a", 0, 0, 0], ["Na", "2b", 0, 0.5, 0], ["Na", "4f", 0.25, 0.25, 0.5], ["Pt", "2c", 0, 0, 0.5], ["Pt", "4e", 0.25, 0.25, 0], ["Ti", "2d", 0, 0.5, 0.5], ["O", "4i", 0.1839, 0, 0.7488], ["O", "4i", 0.3163, 0, 0.2503], ["O", "8j", 0.0395, 0.2603, 0.3245]], "relaxed_in": "r²SCAN", "starting_structure": "a calculated one from the Alexandria database"}, "values": {"host_band_gap_eV": 2.17, "stable_charges": [0], "transition_levels": [], "formation_energy_with_fermi_level_at_valence_band_top_eV": {"0": 4.13}, "formation_energy_with_fermi_level_in_mid_gap_eV": 4.13, "growth_for_these_energies": {"favours_the_defect": "most", "chemical_potentials_from_elements_at_0_K_eV": {"S": -4.46, "O": -1.31}, "in_equilibrium_with": ["the phases into which the crystal would decompose, in its place", "elemental Pt", "solid NaPt₃O₄ from the Materials Project", "solid Na₂PtO₃ from the Materials Project", "solid Na₂SO₄ from the Materials Project"]}}, "ground_state": {"method": "r²SCAN", "program": "our DFT code", "energy_above_hull_meV_per_atom": 88, "magnetic_order": "none"}, "notes_on_the_results": {"notes": ["Charges from +2 to −2 were calculated, in a supercell of 80 atoms whose images lie 10.5 Å apart. There, at one mean-value k-point, away from Γ, VASP relaxed 17 defect structures with PBEsol, and then, with r²SCAN, the best at each charge that the defect held. A relaxation stops, often at its first step in the second functional, once it is predicted to gain under 4 meV more in the first or 8 meV in the second, and that gain is counted. One that runs out of steps may have up to 50 meV left. The size correction (after Kumagai and Oba) uses a static permittivity of 10 to 25 by axis. Of three sites it is on the one that is lowest at a charge of 0, by 0.86 and 1.83 eV in PBEsol. Its other charges were started only there, and on another site its levels may differ.", "Aligned by the mean electrostatic potential, HSE06's valence-band top lies 0.77 eV below r²SCAN's, and its conduction-band bottom 0.41 eV above r²SCAN's, whose gap is 0.99 eV with the supercell's settings. These values leave out spin–orbit coupling, which narrows the ground state's gap by 0.02 eV. Unless it is said below, a deep level stays put while those edges move, so its depth changes by that edge's shift.", "At a charge of 0, it has 3 Pt at 2.15 to 2.25 Å and 2 Na at 2.59 Å, where O had 3 Pt at 2.03 to 2.07 Å and 2 Na at 2.47 Å. At a charge of +1 the defect has the localised hole. 26% of its orbital is on one Pt, with 26% on another Pt and 30% in all on three O, up to 4.7 Å away. The first Pt's 4 bonds to O, of 2.03 Å, change by between −0.06 and +0.01 Å, and its 2 bonds to Pt, of 2.99 Å, hardly change.", "These energies put the crystal 88 meV per atom above its competing phases of other formulas, so it is taken as level with them, which narrows the chemical potentials' range or fixes them.", "The following capture's numbers are only for information, and aren't settled, since the energy of one of its two charges isn't. At a charge of +1 the defect can capture an electron from the conduction-band bottom, which frees 1.88 eV. The atoms then move, by 1.3 amu^½ Å in mass-weighted distance, and give 0.47 eV to phonons, so the emission peaks at 1.42 eV. Of that relaxation, 0.16 eV is the correction for the cell's size, mostly for the ions' polarisation beyond it. The motion and its forces are only those within the cell. By the forces that set off that motion, the phonons' mean energy is 62 meV, and so the Huang–Rhys factor is 7.5. That makes the band 0.40 eV wide at half its height in the cold, and 0.44 eV at 300 K. The two states' parabolas cross 1.1 eV up, which is the classical barrier to capture without light. Any error in HSE06's gap passes into these energies.", "A hole traps itself beside it by 0.28 eV, and in the perfect crystal by perhaps 0.28 eV, so the defect hardly binds it, and the energy and levels at a charge of +1 aren't counted.", "These numbers aren't settled, and are only for information. With the Fermi level at the valence-band top, the formation energy came out at 3.85 eV at a charge of +1. A localised carrier's energy is from an orbital of the distorted cell without it, and moves with its band edge from r²SCAN to HSE06. Counted from the valence-band top, the runs put the level (+1/0) at 0.28 eV.", "O₂ is taken as no richer than at 1000 K and 1 bar, and all else is at 0 K. No growth is in equilibrium with so unstable a crystal. Its own atoms' chemical potentials are on average 0.09 eV higher than those that are used, and one element's may be many times that, which would shift the formation energies, but not the levels.", "The remaining notes are on the crystal's structure and ground state.", "In our tests on compounds of Rh, Ir, Pd, Pt or Au with oxygen or a halogen, so narrow a gap in r²SCAN was typically 45 to 65% narrower than HSE06's, which may itself be too wide."], "on_the_method": {"known_error": "This sort of defect wasn't checked systematically, but donors' levels deeper than 0.1 eV were 0.4 eV from measured ones on average, and anion vacancies' 0.6 eV; formation energies were 0.5 eV off for Schottky and Frenkel pairs, nearly all in halides, and a like calculation of neutral oxygen vacancies was 0.8 eV off."}}, "run_times": {"this_property": ["Our DFT code, r²SCAN single point (16 atoms, 48 k-points): 20 s on 4 vCPUs (Intel Xeon).", "Our DFT code, HSE06 single point with band energies (16 atoms, 100 k-points, bands at 1 k-point): 60 s on 16 vCPUs (AMD EPYC).", "Our DFT code, r²SCAN single point with band energies (16 atoms, 5×5×5 k-mesh, bands at 4 k-points): 26 s on 4 vCPUs (Intel Xeon).", "Our DFT code, r²SCAN DFPT Γ-point phonons, permittivity and Born charges with their ground state (16 atoms, 120 k-points, further k-points of its own for the field's response): 77 s on 16 vCPUs (AMD EPYC).", "pydefect, finite-size charge corrections, 26 runs: 2 to 3 s each on 4 vCPUs, summing to 64 s.", "Its runs, timed or not, include those on the perfect crystal, and any on an element, but not those behind its hull of competing phases."]}}